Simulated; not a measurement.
{"formula": "YVGe3", "space_group": "P6_3/mmc", "property": "magnetic ground state among collinear orders", "method": {"name": "r²SCAN", "program": "dft", "known_error": "On metals of V to Ni other than oxides and halides in our tests, it told rightly whether a magnet has a net moment or is an antiferromagnet in 82 of 96, made strong magnets' net moments 14% too large on average, and gave moments to 13 of 22 that have no magnetic order. Its competing phases and elements may have used any of our builds. Put on one zero, their energies agreed within 0.13 meV per atom in nine of ten, but about one magnetic run in fifty ended in another state."}, "notes": ["The moments are spins alone, and a site's is that within a sphere whose radius is about 0.4 of its atom's shortest bond.", "Plain r²SCAN's moments in the antiferromagnetic metals that we tested were about right where the measured ones are large, but 1 to 2 μB too high where those are about 2 μB or less. Plain r²SCAN also gives moments, small or large, to many metals that have no magnetic order."], "caution": "Some of these results are doubtful; see the notes after them.", "structure": {"cell": {"a": 6.153, "c": 5.648}, "sites": [["Y", "2c", "1/3", "2/3", 0.25], ["V", "2a", 0, 0, 0], ["Ge", "6h", 0.8026, 0.6052, 0.25]], "relaxed_in": "r²SCAN", "starting_structure": "a calculated one from the Alexandria database"}, "values": {"magnetic_order": "antiferromagnetic", "kind_of_order_is_decided_in_this_method": true, "net_moment_μB_per_formula_unit": 0.0, "site_moments_μB": {"V": [1.45, -1.45]}, "list_of_orders": [{"order": "the ground state's order (spins opposed in all of the V–V pairs at 2.82 Å and none at 6.13 Å)", "energy_meV_per_magnetic_atom": -115}, {"order": "spins opposed in all of the V–V pairs at 2.82 Å and 2/3 at 6.13 Å", "energy_meV_per_magnetic_atom": -64}, {"order": "spins opposed in half of the V–V pairs at 2.82 Å and none at 6.13 Å (1.0 μB on V)", "energy_meV_per_magnetic_atom": -33}, {"order": "parallel spins (0.8 μB on V)", "energy_meV_per_magnetic_atom": 0}]}, "ground_state": {"method": "r²SCAN", "program": "dft", "energy_above_hull_meV_per_atom": 31}, "notes_on_the_results": {"notes": ["By their coarse meshes of k-points, the list's energies can be several meV off.", "Spins are opposed in all of the V–V pairs at 2.82 Å. The spins form alternating (001) layers, 2.8 Å apart.", "This is the lowest state found from eight collinear starts. The list's distances and energies, per V, are from rougher runs with fewer k-points, on the structure relaxed from parallel spins. With the two compared states relaxed and with the full k-points, this state lies 122 meV per V below parallel spins. The list leaves out further states, from +8.5 up."]}}